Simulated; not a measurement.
{"formula": "InGa2N3", "space_group": "Cc", "property": "phonon spectrum", "method": {"name": "harmonic phonons by finite displacements in r²SCAN", "program": "The DFT code for the forces and phonopy 4.13 for the interpolation, with our own scripts for the force constants and sums", "known_error": "In our tests of r²SCAN on insulators without moments, the highest optical frequency at Γ, without any longitudinal shift, was typically 1.3% from the measured one (91 crystals) and the entropy at 298 K 1.2% (62), with nine in ten within about 6 and 4%, but one soft polar mode was 30% too low."}, "notes": ["The force constants are from frozen waves at 6 distinct wavevectors, on a superlattice that is at least 11 Å across.", "The LO–TO splitting is from Born charges and ε∞ found by perturbation theory with r²SCAN.", "The optical frequencies at Γ are without the shift of the longitudinal modes.", "The sums over the modes are given whether or not the crystal survives to each temperature, and leave out anharmonicity and thermal expansion.", "An instability between the calculated wavevectors could be missed, as could a weak one to a uniform strain.", "The Debye temperature is that of a Debye spectrum with the same mean frequency, and can lie far from the usual one, which rests on the sound waves.", "The dispersion's lines are in the reciprocal axes of the conventional cell, and run from Γ up to the wave that doubles the primitive cell. A point with * is interpolated, which is least sure for the lowest branches, and can make a real mode imaginary. At ζ = 0 the longitudinal modes have their shift for that direction.", "Wavevectors q are in the reciprocal axes of the conventional cell. After ≡ comes the shortest equivalent one.", "The remaining notes are on the crystal's structure and ground state.", "The gap in r²SCAN is typically 20 to 30% too narrow, by our tests."], "values": {"has_imaginary_modes": false, "highest_frequency_cm-1": 699, "optical_frequencies_at_gamma_cm-1": [106, 114, 137, 145, 164, 175, 191, 204, 220, 222, 269, 272, 277, 278, 308, 503, 509, 513, 526, 531, 543, 549, 558, 573, 580, 593, 625, 627, 641, 641, 650, 662, 664], "highest_longitudinal_frequency_at_gamma_cm-1": 699, "frequencies_at_zone_boundary_cm-1": {"q = (1, 0, 0) ≡ (0, 1, 0)": [83, 90, 109, 109, 131, 137, 149, 154, 171, 178, 201, 211, 218, 219, 268, 275, 305, 312, 510, 519, 524, 535, 540, 547, 552, 564, 583, 595, 603, 621, 628, 643, 650, 656, 682, 688], "q = (0, 0, 1/2)": [84, 84, 88, 88, 134, 134, 173, 173, 199, 199, 209, 209, 222, 222, 268, 268, 285, 285, 515, 515, 525, 525, 551, 551, 563, 563, 583, 583, 625, 625, 643, 643, 660, 660, 670, 670], "q = (1/2, 1/2, 0)": [90, 109, 116, 130, 134, 139, 155, 172, 179, 189, 202, 208, 217, 225, 262, 277, 279, 285, 515, 526, 534, 539, 545, 554, 565, 574, 588, 594, 604, 618, 636, 642, 644, 660, 671, 693], "q = (1/2, 1/2, 1/2)": [103, 108, 110, 117, 129, 140, 143, 160, 168, 178, 181, 198, 230, 239, 258, 266, 308, 310, 521, 524, 534, 537, 544, 548, 554, 566, 579, 583, 595, 603, 636, 645, 648, 664, 677, 688], "q = (1, 0, 1/2) ≡ (0, 1, 1/2)": [111, 111, 130, 130, 146, 146, 160, 160, 175, 175, 193, 193, 241, 241, 260, 260, 279, 279, 525, 525, 543, 543, 557, 557, 563, 563, 580, 580, 606, 606, 638, 638, 665, 665, 676, 676]}, "dispersion_cm-1": {"(ζ, 0, 0)": {"ζ = 0": [0, 0, 0, 106, 114, 137, 145, 165, 175, 191, 205, 220, 222, 270, 272, 277, 278, 308, 503, 513, 526, 531, 542, 549, 558, 573, 580, 593, 624, 627, 636, 641, 648, 650, 662, 697], "ζ = 1/2*": [80, 88, 127, 129, 136, 146, 151, 161, 178, 193, 205, 210, 220, 246, 256, 271, 273, 286, 513, 528, 535, 540, 541, 552, 564, 579, 583, 588, 613, 614, 637, 643, 651, 654, 674, 692], "ζ = 1": [83, 90, 109, 109, 131, 137, 149, 154, 171, 178, 201, 211, 218, 219, 268, 275, 305, 312, 510, 519, 524, 535, 540, 547, 552, 564, 583, 595, 603, 621, 628, 643, 650, 656, 682, 688]}, "(0, ζ, 0)": {"ζ = 0": [0, 0, 0, 106, 114, 137, 145, 164, 175, 191, 204, 220, 222, 269, 272, 277, 278, 308, 503, 509, 524, 531, 543, 548, 558, 573, 579, 593, 625, 626, 641, 641, 645, 656, 664, 693], "ζ = 1/2*": [47, 75, 107, 113, 122, 137, 147, 159, 160, 180, 192, 196, 220, 259, 273, 285, 294, 304, 508, 516, 526, 535, 540, 551, 557, 561, 579, 595, 611, 623, 628, 643, 651, 657, 674, 692], "ζ = 1": [83, 90, 109, 109, 131, 137, 149, 154, 171, 178, 201, 211, 218, 219, 268, 275, 305, 312, 510, 519, 524, 535, 540, 547, 552, 564, 583, 595, 603, 621, 628, 643, 650, 656, 682, 688]}, "(0, 0, ζ)": {"ζ = 0": [0, 0, 0, 106, 114, 137, 145, 164, 175, 191, 205, 220, 222, 269, 272, 277, 278, 308, 509, 513, 526, 531, 543, 549, 558, 571, 580, 592, 625, 627, 640, 641, 650, 662, 664, 675], "ζ = 1/4*": [49, 50, 103, 104, 110, 138, 147, 169, 171, 204, 206, 210, 213, 269, 270, 278, 280, 288, 511, 515, 524, 528, 548, 551, 563, 564, 575, 595, 620, 627, 642, 643, 654, 663, 663, 675], "ζ = 1/2": [84, 84, 88, 88, 134, 134, 173, 173, 199, 199, 209, 209, 222, 222, 268, 268, 285, 285, 515, 515, 525, 525, 551, 551, 563, 563, 583, 583, 625, 625, 643, 643, 660, 660, 670, 670]}}, "density_of_states": {"bin_width_cm-1": 40, "percent_of_modes": [0, 1, 8, 11, 12, 5, 8, 5, 0, 0, 0, 0, 2, 16, 10, 8, 11, 3]}, "mean_frequency_cm-1": 389, "mean_frequency_by_element_cm-1": {"In": 167, "Ga": 234, "N": 566}, "debye_temperature_of_the_mean_frequency_K": 746, "widest_gap_cm-1": 191, "branch_groups": [{"branches": 18, "range_cm-1": [0, 312], "kinetic_energy_percent": {"Ga": 62, "In": 32}}, {"branches": 18, "range_cm-1": [503, 699], "kinetic_energy_percent": {"N": 94}}], "zero_point_energy_meV_per_atom": 72.3, "vibrational_free_energy_meV_per_atom": {"50 K": 72, "100 K": 71, "200 K": 62, "298 K": 47, "600 K": -34, "1000 K": -197}, "vibrational_entropy_J_per_K_mol_atoms": {"50 K": 1.0, "100 K": 4.4, "200 K": 11.7, "298 K": 18.2, "600 K": 32.7, "1000 K": 44.8}, "isochoric_heat_capacity_J_per_K_mol_atoms": {"50 K": 2.7, "100 K": 7.4, "200 K": 14.0, "298 K": 18.2, "600 K": 22.8, "1000 K": 24.1}, "isochoric_specific_heat_at_298_K_J_per_g_K": 0.368, "mean_on_site_force_constant_N_per_m": {"In": 262, "Ga": 280, "N": 276}, "rms_displacement_along_one_axis_at_298_K_Å": {"In": 0.066, "Ga": 0.062, "N": 0.067}, "rms_displacement_along_one_axis_at_0_K_Å": {"In": 0.033, "Ga": 0.036, "N": 0.05}, "rms_displacement_by_axis_at_298_K_Å": {"In": {"a": 0.066, "b": 0.066, "c": 0.068}, "Ga": {"a": 0.062, "b": 0.061, "c": 0.063}, "N": {"a": 0.067, "b": 0.067, "c": 0.069}}}, "structure": {"cell": {"a": 5.701, "b": 9.916, "c": 5.679, "beta": 109.04}, "sites": [["In", "4a", 0, 0.0869, 0], ["Ga", "4a", 0.0009, 0.4173, 0.9982], ["Ga", "4a", 0.4985, 0.2455, 0.9978], ["N", "4a", 0.359, 0.4033, 0.1035], ["N", "4a", 0.3635, 0.2354, 0.6303], ["N", "4a", 0.3991, 0.0815, 0.1325]], "relaxed_in": "r²SCAN", "starting_structure": "a calculated one from the Alexandria database"}, "ground_state": {"method": "r²SCAN", "program": "dft", "energy_above_hull_meV_per_atom": 37, "magnetic_order": "none"}, "notes_on_the_results": {"notes": ["The zone's boundary is listed only where a wave doubles the cell. The softest mode there has 71% of its kinetic energy on In and 20% on Ga. In moves furthest.", "The remaining notes are on the crystal's structure and ground state.", "Another structure of this formula, one from the Materials Project in space group Cmc2_1, lies 25 meV per atom below the crystal."]}, "run_times": {"this_property": ["r²SCAN single point (12 atoms, 192 k-points): 25 s on 4 vCPUs (AMD EPYC).", "r²SCAN single point, 162 runs: from 7 s (12 atoms, 192 k-points) to 24 s (24 atoms, 96 k-points) on 16 vCPUs, summing to 43 min.", "r²SCAN DFPT permittivity and Born charges with their ground state (12 atoms, 160 k-points, 900-point k-mesh for the density and further k-points of its own for the field's response): 3.2 min on 16 vCPUs (AMD EPYC).", "phonopy, phonon spectrum and thermal properties from given force constants (12 atoms): 6 s on 4 vCPUs (AMD EPYC).", "phonopy, phonon density of states from given force constants (12 atoms): 3 s on 4 vCPUs (AMD EPYC).", "phonopy, phonon dispersion from given force constants (12 atoms): 2 s on 4 vCPUs (AMD EPYC).", "Together these used 12 vCPU-hours."]}}